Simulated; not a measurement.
{"formula": "Sr3Pt2In2", "space_group": "Pbcm", "property": "vacancy", "of": {"defect": "Pt vacancy", "charge": 0}, "method": {"name": "r²SCAN supercell, relaxed in a fixed cell", "program": "dft", "known_error": "In 25 pure metals the vacancy's energy was 0.3 eV from the measured one on average and up to 1.1 eV off; no alloy or metallic compound was checked, and of magnetic compounds only two oxides, whose O vacancies were 0.3 and 0.9 eV too high."}, "notes": ["It is in a supercell of 56 atoms that repeats every 10.5 Å.", "In the compound the chemical potential of Pt is at most its element's, and wherever it is lower, the vacancy costs less by as much.", "The values leave out spin–orbit coupling."], "values": {"formation_energy_with_its_atom_put_in_its_element_eV": 2.14, "the_same_with_no_atom_moved_eV": 2.23, "element_as": "fcc Pt (space group Fm-3m)", "change_of_net_moment_muB": 0.0}, "structure": {"cell": {"a": 6.226, "b": 8.462, "c": 14.8}, "sites": [["Sr", "4d", 0.1254, 0.2509, 0.25], ["Sr", "8e", 0.3466, 0.6025, 0.0938], ["Pt", "8e", 0.1343, 0.5357, 0.5943], ["In", "4c", 0.1302, 0.25, 0], ["In", "4d", 0.3619, 0.9035, 0.25]], "relaxed_in": "r²SCAN", "starting_structure": "a calculated one from the Alexandria database"}, "ground_state": {"method": "r²SCAN", "program": "dft", "energy_above_hull_meV_per_atom": 4, "magnetic_order": "none"}, "notes_on_the_results": {"notes": ["Relaxing moves the nearest atoms: 3 In by 0.06 Å outwards; 2 Sr by 0.01 Å inwards on average.", "A learned potential (PET-OMat) gave DFT its first guess, and found no other low minimum by pushing the atoms around this vacancy."]}, "run_times": {"this_property": ["The learned potential PET-OMat, relaxations of a supercell with a vacancy (55 atoms, 1 defect position): 35 s on 16 vCPUs (AMD EPYC).", "r²SCAN relaxation in a fixed cell, 2 runs (16 k-points, 4 steps): 51 s (56 atoms) and 56 s (55 atoms) on 16 vCPUs (AMD EPYC).", "r²SCAN single point, 5 runs: from 40 s (28 atoms, 216 k-points) to 13 min (55 atoms, 16 k-points, spin-polarised) on 16 vCPUs (AMD EPYC), summing to 23 min.", "r²SCAN single point (28 atoms, 32 k-points): 27 s on 4 vCPUs (AMD EPYC).", "Together these used 6.9 vCPU-hours.", "Its runs, timed or not, include those on the perfect crystal, but not any shared ones behind its element's energy."]}}